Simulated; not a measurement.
{"subject": "Diffusion of Mg in place of Si, with one Si vacancy, along the (114)[1-10] symmetric tilt boundary of MoSi2 (C11b)", "series": ["Vacancies, alone or with a guest, diffusing along the (114)[1-10] symmetric tilt boundary of MoSi2 (C11b), in which the moving element changes", "Diffusion of Mg in place of Si, with one Si vacancy, along grain boundaries of MoSi2 (C11b), in which the boundary changes"], "method": "Plane-wave PAW r²SCAN, at a cutoff of 450 eV, with no spin–orbit coupling, zero-point energy, tunnelling or entropy. The periodic cell has 144 sites and one defect, 9.1 Å from its images. Its size is fixed, as are the atoms at its second boundary, 12.0 Å away. The perfect crystal's cell has 81 sites, and meshes that are about as dense. The perfect crystal's lowest form was also relaxed in r²SCAN in a cell of 432 sites. That changes its lowest energy by -0.89 eV in r²SCAN, -0.79 eV in PBEsol and -0.77 eV in RPBE, and the segregation energies count from there. The perfect crystal's barriers are still the smaller cell's. A learned potential proposed the defect's forms and the hops between them, some of several atoms at once, within about 4.5 Å of the boundary. An optimiser of ours then relaxed on r²SCAN's forces the forms that might be lowest, and the forms and saddles of the lowest routes, aiming at 0.03 eV/Å, on 4 k-points and with a Gaussian smearing of 0.25 eV. Those runs had no spin. It passed by those of the host's hops that the potential, corrected by the case's DFT results, put about 0.3 eV or more under their route's top. For some lesser hop it found only a path that stays under the route's top, and no saddle. Hops in which atoms pass from site to site in a ring round the cell, or that take an antisite about half its width from the rest of the defect, were left out. Each relaxed hop was traced from end to end, in steps that move no atom by more than about 1 Å, so a short one may have no points but its ends and its top. No frequencies were calculated. Each energy is a single point on 29 k-points, with a search for lower electronic states, extrapolated from a smearing of 0.15 eV. There the program solves a few k-points and interpolates to the rest, and the search's trials take a coarser mesh. The other methods are such single points on r²SCAN's deciding structures, on 29 k-points, scaled to their own volume of MoSi2: PBEsol (300 eV, lengths × 0.9978) and RPBE (300 eV, lengths × 1.0101). Lengths, charges and moments are r²SCAN's. A route is a chain of hops that carries Mg on without end, at least partly along the named direction, and its migration barrier is its highest point over that defect's lowest form. A guest and its vacancy or extra atom travel together, within about half the cell's width, so routes on which they part are left out. Of the host's atoms only Si was sent from site to site, so forms and routes with antisites weren't sought, though any that turned up count. They could raise or lower the barrier. Each migration barrier counts from the lowest state in its own cell, so where the boundary binds the mover it can have a higher one than the crystal and still carry more.", "known_errors": "In random cases without a gap, a second search, twice as hard and on another potential, changed the easiest direction's value by 0.03 eV on average (2% of the mean value), and by over 0.1 eV in 4 of 32, and the other direction's by 0.02 eV on average (1% of the mean value), and by over 0.1 eV in 3 of 32. In tests, mostly of metals' grain boundaries, a new search in a cell of about twice the area changed the easiest direction's value by 0.15 eV on average (8% of the mean value), and by over 0.1 eV in 7 of 12, and the other direction's by 0.13 eV on average (6% of the mean value), and by over 0.1 eV in 3 of 11. One ordered boundary or interface at 0 K isn't a real one, which is more disordered and has many routes. In MoSi2 and WSi2 a defect's energy can converge slowly with the cell's size. So a weak binding's sign may differ at a lower coverage. ", "lab_check": "Too few measurements could be compared to pass or fail our migration barriers in conducting compounds. The mean error of r²SCAN was 1.56 eV for 3 loosely measured activation energies of guests in films of TiN (205% of their size, with all of ours too high). Such measurements disagree widely, and a film may have open gaps between its grains.", "clean_boundary": {"method": "r²SCAN", "crystal": "C11b", "disorientation_deg": 81.73, "energy_J_m2": 1.927, "excess_volume_A": 0.18, "work_of_separation_J_m2": 3.55, "roomiest_hole_radius_A": 2.0, "roomiest_hole_radius_in_the_bulk_A": 1.73, "repeat_in_coincidence_cells": 1, "found_by": "A search of 1,201 trials on interatomic potentials, ranked by the learned PET-MAD, varied the grains' slide, the boundary's number of atoms and its repeat, at the crystal's composition. r²SCAN relaxed the lowest candidates, and this is the lowest of those that ended soundly, or the simplest that ties with it."}, "in_the_perfect_crystal": [{"defect": "Mg in place of Si, with one Si vacancy", "searched": {"PET-MAD": {"starts": 42, "forms": 11, "paths": 20}, "r²SCAN": {"forms": 2, "paths": 2, "further_tops_looked_at": 1}}, "forms": [{"form": "A", "Mg": {"neighbours_A": {"Si": [2.58, 2.58, 2.69, 2.77, 2.91, 2.91], "Mo": [2.62, 2.65, 2.76, 2.76, 2.95]}, "next_atom_beyond_those_A": 3.36, "Voronoi_volume_A3": 15.8, "from_the_nearest_Si_site_A": 0.3, "Bader_charge_e": 1.58}, "emptiest_Si_site_before_it_was_emptied": {"neighbours_A": {"Si": [2.58, 2.63, 2.63, 2.63, 2.63, 3.2, 3.2, 3.2, 3.2], "Mo": [2.6, 2.6, 2.6, 2.6, 2.62]}, "next_atom_beyond_those_A": 4.11, "Voronoi_volume_A3": 13.4}, "nearest_atom_to_that_site_now_A": 2.32, "Mg_to_that_A": 2.32, "over_the_lowest_form_eV": {"r²SCAN": 0.0}}, {"form": "B", "Mg": {"neighbours_A": {"Si": [2.58, 2.61, 2.61, 2.64, 2.64, 3.16, 3.16, 3.26], "Mo": [2.67, 2.7, 2.7, 2.73, 2.73]}, "next_atom_beyond_those_A": 4.02, "Voronoi_volume_A3": 14.2, "from_the_nearest_Si_site_A": 0.06, "Bader_charge_e": 1.58}, "emptiest_Si_site_before_it_was_emptied": {"neighbours_A": {"Si": [2.58, 2.63, 2.63, 2.63, 2.63, 3.2, 3.2, 3.2, 3.2], "Mo": [2.6, 2.6, 2.6, 2.6, 2.62]}, "next_atom_beyond_those_A": 4.11, "Voronoi_volume_A3": 13.4}, "nearest_atom_to_that_site_now_A": 2.47, "Mg_to_that_A": 3.16, "over_the_lowest_form_eV": {"r²SCAN": 0.47}}], "main_hops": [{"hop": 1, "between_forms": ["A", "A"], "atoms_that_move_A": [["Mg", 2.02]], "Mg_at_the_top": {"neighbours_A": {"Mo": [2.49, 2.49], "Si": [2.6, 2.6, 2.6, 2.6]}, "next_atom_beyond_those_A": 3.23, "Voronoi_volume_A3": 17.0, "Bader_charge_e": 1.58}, "top_over_its_two_ends_eV": {"r²SCAN": [0.35, 0.35]}, "top_over_the_lowest_form_eV": {"r²SCAN": 0.35}}, {"hop": 2, "between_forms": ["A", "B"], "atoms_that_move_A": [["Si", 2.48]], "Si_at_the_top": {"neighbours_A": {"Mo": [2.37, 2.43, 2.9], "Si": [2.49, 2.59, 2.76], "Mg": [2.63]}, "next_atom_beyond_those_A": 3.11, "Voronoi_volume_A3": 16.4, "Bader_charge_e": -0.12}, "top_over_its_two_ends_eV": {"r²SCAN": [0.86, 0.39]}, "top_over_the_lowest_form_eV": {"r²SCAN": 0.86}}], "lowest_route_in_any_direction": {"hops_in_a_repeat": 10, "repeat_A": 4.53, "highest_hop": 2}}], "at_the_boundary": [{"defect": "Mg in place of Si, with one Si vacancy", "searched": {"PET-MAD": {"starts": 292, "forms": 255, "paths": 501}, "r²SCAN": {"forms": 56, "paths": 24, "further_tops_looked_at": 11}}, "forms": [{"form": "A", "Mg": {"height_A": 0.47, "neighbours_A": {"Si": [2.78, 2.84, 2.98, 3.05, 3.15, 3.16, 3.35, 3.44, 3.54], "Mo": [2.8, 2.85, 2.9, 2.97, 3.14, 3.15, 3.18]}, "next_atom_beyond_those_A": 3.92, "Voronoi_volume_A3": 18.4, "from_the_nearest_Si_site_A": 0.76, "Bader_charge_e": 1.6}, "emptiest_Si_site_before_it_was_emptied": {"height_A": 0.24, "neighbours_A": {"Si": [2.28, 2.34, 2.5, 2.51, 2.7], "Mo": [2.46, 2.52, 2.66]}, "next_atom_beyond_those_A": 2.99, "Voronoi_volume_A3": 13.2}, "nearest_atom_to_that_site_now_A": 1.62, "Mg_to_that_A": 1.62, "over_the_lowest_form_eV": {"r²SCAN": 0.0}}, {"form": "B", "Mg": {"height_A": 0.48, "neighbours_A": {"Mo": [2.73, 2.86, 2.87, 3.08, 3.09, 3.16, 3.18], "Si": [2.76, 2.79, 3.02, 3.05, 3.1, 3.11, 3.33, 3.35, 3.48, 3.49]}, "next_atom_beyond_those_A": 3.92, "Voronoi_volume_A3": 17.9, "from_the_nearest_Si_site_A": 0.72, "Bader_charge_e": 1.6, "moment_muB": 0.02}, "emptiest_Si_site_before_it_was_emptied": {"height_A": 0.24, "neighbours_A": {"Si": [2.28, 2.34, 2.5, 2.51, 2.7], "Mo": [2.46, 2.52, 2.66]}, "next_atom_beyond_those_A": 2.99, "Voronoi_volume_A3": 13.2}, "nearest_atom_to_that_site_now_A": 1.59, "Mg_to_that_A": 1.68, "host_atoms_well_off_their_sites": 2, "over_the_lowest_form_eV": {"r²SCAN": 0.04}}, {"form": "C", "Mg": {"height_A": 1.9, "neighbours_A": {"Si": [2.66, 2.69, 2.71, 2.76, 3.01, 3.09, 3.14, 3.21], "Mo": [2.66, 2.71, 2.75, 2.81, 2.84]}, "next_atom_beyond_those_A": 3.38, "Voronoi_volume_A3": 15.7, "from_the_nearest_Si_site_A": 0.16, "Bader_charge_e": 1.55}, "emptiest_Si_site_before_it_was_emptied": {"height_A": 0.24, "neighbours_A": {"Si": [2.28, 2.34, 2.5, 2.51, 2.7], "Mo": [2.46, 2.52, 2.66]}, "next_atom_beyond_those_A": 2.99, "Voronoi_volume_A3": 13.2}, "nearest_atom_to_that_site_now_A": 1.91, "Mg_to_that_A": 4.55, "host_atoms_well_off_their_sites": 1, "over_the_lowest_form_eV": {"r²SCAN": 1.74}}, {"form": "D", "Mg": {"height_A": 2.32, "neighbours_A": {"Si": [2.65, 2.71, 2.76, 2.76, 3.01, 3.06, 3.07, 3.09, 3.39], "Mo": [2.7, 2.75, 2.75, 2.84, 2.94]}, "next_atom_beyond_those_A": 3.98, "Voronoi_volume_A3": 15.9, "from_the_nearest_Si_site_A": 0.36, "Bader_charge_e": 1.59}, "emptiest_Si_site_before_it_was_emptied": {"height_A": 1.65, "neighbours_A": {"Si": [2.39, 2.54, 2.59, 2.62, 2.7, 2.82, 3.11, 3.15], "Mo": [2.54, 2.55, 2.55, 2.77]}, "next_atom_beyond_those_A": 3.59, "Voronoi_volume_A3": 13.4}, "nearest_atom_to_that_site_now_A": 1.37, "Mg_to_that_A": 2.28, "host_atoms_well_off_their_sites": 1, "over_the_lowest_form_eV": {"r²SCAN": 1.86}}, {"form": "E", "Mg": {"height_A": 1.72, "neighbours_A": {"Si": [2.47, 2.51, 2.61, 2.74, 2.79, 2.84], "Mo": [2.62, 2.69, 2.84, 2.87]}, "next_atom_beyond_those_A": 3.3, "Voronoi_volume_A3": 15.2, "from_the_nearest_Si_site_A": 0.29, "Bader_charge_e": 1.57}, "emptiest_Si_site_before_it_was_emptied": {"height_A": 2.56, "neighbours_A": {"Si": [2.51, 2.57, 2.59, 2.62, 2.63], "Mo": [2.57, 2.58, 2.62, 2.62, 2.67]}, "next_atom_beyond_those_A": 3.16, "Voronoi_volume_A3": 13.2}, "nearest_atom_to_that_site_now_A": 1.9, "Mg_to_that_A": 2.33, "host_atoms_well_off_their_sites": 1, "over_the_lowest_form_eV": {"r²SCAN": 2.32}}, {"form": "F", "Mg": {"height_A": 0.51, "neighbours_A": {"Si": [2.68, 2.8, 2.9, 2.97, 3.0, 3.28, 3.33], "Mo": [2.74, 2.76, 2.91, 3.01, 3.14, 3.3, 3.33]}, "next_atom_beyond_those_A": 3.56, "Voronoi_volume_A3": 18.2, "from_the_nearest_Si_site_A": 0.55, "Bader_charge_e": 1.56, "moment_muB": 0.01}, "emptiest_Si_site_before_it_was_emptied": {"height_A": 1.99, "neighbours_A": {"Mo": [2.52, 2.56, 2.59, 2.71, 2.72], "Si": [2.67, 2.68, 2.68, 2.68, 2.94]}, "next_atom_beyond_those_A": 3.19, "Voronoi_volume_A3": 14.4}, "nearest_atom_to_that_site_now_A": 2.56, "Mg_to_that_A": 3.04, "host_atoms_well_off_their_sites": 1, "over_the_lowest_form_eV": {"r²SCAN": 3.67}}], "main_hops": [{"hop": 1, "between_forms": ["one that isn't listed", "E"], "atoms_that_move_A": [["Si", 1.79]], "Si_at_the_top": {"height_A": 1.37, "neighbours_A": {"Mo": [2.4, 2.43], "Si": [2.45, 2.5], "Mg": [2.62]}, "next_atom_beyond_those_A": 2.89, "Voronoi_volume_A3": 15.8, "Bader_charge_e": -0.15}, "top_over_the_lowest_form_eV": {"r²SCAN": 2.43}}, {"hop": 2, "between_forms": ["D", "E"], "atoms_that_move_A": [["Mg", 2.0], ["Si", 1.47], ["Si", 1.23]], "Mg_at_the_top": {"height_A": 1.98, "neighbours_A": {"Si": [2.47, 2.51, 2.59, 2.65, 2.81, 3.1], "Mo": [2.54, 2.72, 2.94]}, "next_atom_beyond_those_A": 3.35, "Voronoi_volume_A3": 16.5, "Bader_charge_e": 1.58}, "top_over_its_two_ends_eV": {"r²SCAN": [0.69, 0.23]}, "top_over_the_lowest_form_eV": {"r²SCAN": 2.56}}, {"hop": 3, "between_forms": ["one that isn't listed", "C"], "atoms_that_move_A": [["Si", 2.25], ["Si", 1.96]], "Si_at_the_top": {"height_A": 1.42, "neighbours_A": {"Si": [2.33, 2.57], "Mo": [2.46, 2.47, 2.48, 2.51]}, "next_atom_beyond_those_A": 2.93, "Voronoi_volume_A3": 15.5, "Bader_charge_e": -0.15}, "top_over_the_lowest_form_eV": {"r²SCAN": 4.34}}, {"hop": 4, "between_forms": ["C", "F"], "atoms_that_move_A": [["Mg", 2.93], ["Si", 1.94], ["Si", 1.14]], "Mg_at_the_top": {"height_A": 0.4, "neighbours_A": {"Si": [2.53, 2.64], "Mo": [2.56, 2.61, 2.68, 2.69]}, "next_atom_beyond_those_A": 3.11, "Voronoi_volume_A3": 18.3, "Bader_charge_e": 1.48}, "top_over_its_two_ends_eV": {"r²SCAN": [2.65, 0.72]}, "top_over_the_lowest_form_eV": {"r²SCAN": 4.39}}], "lowest_route_along_[1-10]": {"hops_in_a_repeat": 10, "repeat_A": {"[1-10]": 4.53, "[22-1]": 0.0}, "highest_hop": 2, "migration_barrier_eV": {"r²SCAN": 2.56, "PBEsol": 2.6, "RPBE": 2.45}}, "lowest_route_along_[22-1]": {"hops_in_a_repeat": 14, "repeat_A": {"[1-10]": 2.26, "[22-1]": 5.98}, "highest_hop": 4, "migration_barrier_eV": {"r²SCAN": 4.39, "PBEsol": 4.36, "RPBE": 4.1}}}], "result": {"along [1-10]": {"migration_barrier_eV": {"r²SCAN": 2.56, "PBEsol": 2.6, "RPBE": 2.45}}, "along [22-1]": {"migration_barrier_eV": {"r²SCAN": 4.39, "PBEsol": 4.36, "RPBE": 4.1}}, "segregation_energy_eV_negative_if_bound": {"r²SCAN": -3.33, "PBEsol": -3.4, "RPBE": -3.11}, "easiest_top_over_the_lowest_state_in_the_perfect_crystal_eV": {"r²SCAN": -0.77, "PBEsol": -0.8, "RPBE": -0.66}, "easiest_direction_less_the_perfect_crystal_eV": {"r²SCAN": 1.7, "PBEsol": 1.76, "RPBE": 1.67}, "with_the_segregation_energy_counted": {"about": "That difference plus the segregation energy is the change in the activation energy of the flux that this defect carries, while it's dilute and in equilibrium with the perfect crystal. A strongly bound one soon fills its sites, and then gains less. Another defect may carry more.", "easiest_direction_less_the_perfect_crystal_eV": {"r²SCAN": -1.63, "PBEsol": -1.64, "RPBE": -1.44}, "agreement": "The methods agree on the sign. In r²SCAN, PBEsol and RPBE that flux has a lower activation energy along the boundary. They span 0.20 eV, or 12% of the largest."}, "log10_rates": {"about": "The common logarithm of (kT/h) exp(−E/kT), per second, with that migration barrier as E. The prefactor is assumed, and entropies and correlation are left out, so it may be off by a few powers of ten. It's for a defect that is already there.", "at_100_C": {"easiest direction": {"r²SCAN": -21.7, "PBEsol": -22.2, "RPBE": -20.2, "spread": 2.0}}, "at_400_C": {"easiest direction": {"r²SCAN": -6.0, "PBEsol": -6.3, "RPBE": -5.2, "spread": 1.1}}}}, "structures": {"of": "Mg in place of Si, with one Si vacancy, at the boundary, relaxed in r²SCAN", "cell_A": [[6.792, -5.9819, 0.0], [6.792, 5.9819, 0.0], [0.0, 0.0, 24.0344]], "boundary_at_z_A": 12.02, "symbols": "Mo Mo Mo Mo Mo Mo Si Si Si Si Si Si Si Si Si Si Si Si Si Si Si Si Si Si Mo Mo Mo Mo Mo Mo Mo Mo Mo Mo Mo Mo Mo Mo Mo Mo Mo Mo Mo Mo Mo Mo Mo Mo Mo Mo Mo Mo Mo Mo Mo Mo Mo Mo Mo Mo Mo Mo Mo Mo Mo Mo Si Si Si Si Si Si Si Si Si Si Si Si Si Si Si Si Si Si Si Si Si Si Si Si Si Si Si Si Si Si Si Si Si Si Si Si Si Si Si Si Si Si Si Si Si Si Si Si Si Si Si Si Si Si Si Si Si Si Si Si Si Si Si Si Si Si Si Si Si Si Si Si Si Si Si Si Mg", "lowest_form_A": [[0.06, 5.03, 0.49], [-0.24, 0.86, 22.92], [4.58, 5.03, 0.49], [4.29, 0.86, 22.92], [9.11, 5.03, 0.49], [8.82, 0.86, 22.92], [0.8, 2.63, 0.24], [2.66, 1.52, 0.98], [2.45, 4.25, 1.65], [2.05, 0.12, 22.04], [-0.24, 3.44, 22.35], [2.27, 4.42, 23.31], [5.33, 2.63, 0.24], [7.18, 1.52, 0.98], [6.98, 4.25, 1.65], [6.58, 0.12, 22.04], [4.29, 3.44, 22.35], [6.79, 4.42, 23.31], [9.86, 2.63, 0.24], [11.71, 1.52, 0.98], [11.51, 4.25, 1.65], [11.11, 0.12, 22.04], [8.82, 3.44, 22.35], [11.32, 4.42, 23.31], [0.23, 0.78, 2.06], [2.45, 2.51, 3.52], [0.18, 4.21, 5.0], [-2.09, 5.93, 6.47], [2.42, 1.66, 7.98], [0.14, 3.34, 9.42], [2.42, 5.12, 10.94], [2.22, 0.86, 12.51], [2.14, 5.26, 14.12], [-0.15, 3.44, 15.55], [2.1, 1.75, 16.99], [4.35, 0.04, 18.49], [-0.19, 4.33, 19.98], [2.08, 2.63, 21.43], [4.76, 0.78, 2.06], [6.98, 2.51, 3.52], [4.71, 4.21, 5.0], [2.44, 5.93, 6.48], [6.95, 1.65, 7.97], [4.68, 3.36, 9.43], [6.99, 5.12, 10.93], [6.73, 0.97, 12.49], [6.6, 5.18, 14.06], [4.37, 3.44, 15.53], [6.61, 1.75, 17.01], [8.88, 0.05, 18.5], [4.34, 4.33, 19.98], [6.6, 2.63, 21.43], [9.29, 0.78, 2.06], [11.5, 2.51, 3.51], [9.24, 4.21, 4.99], [6.96, 5.93, 6.48], [11.48, 1.64, 7.97], [9.21, 3.34, 9.39], [11.46, 5.14, 10.88], [11.28, 0.91, 12.51], [11.12, 5.15, 14.04], [8.89, 3.46, 15.53], [11.15, 1.76, 17.01], [13.4, 0.04, 18.49], [8.87, 4.33, 19.98], [11.13, 2.63, 21.43], [0.16, 3.35, 2.56], [0.2, 5.93, 3.02], [2.45, 5.08, 4.06], [0.18, 1.65, 4.5], [2.44, 0.8, 5.53], [2.44, 3.36, 6.0], [0.17, 2.51, 7.01], [0.17, 5.08, 7.49], [2.42, 4.22, 8.53], [0.16, 0.78, 8.93], [0.14, 5.86, 10.05], [0.06, 1.57, 11.31], [2.34, 2.63, 10.55], [-0.09, 1.64, 13.66], [2.1, 2.7, 14.43], [2.12, 0.02, 15.02], [-0.16, 0.88, 16.06], [2.1, 4.32, 16.48], [-0.17, 5.18, 17.49], [-0.17, 2.62, 17.97], [2.08, 3.46, 19.0], [2.08, 0.9, 19.47], [-0.19, 1.74, 20.48], [2.06, 5.2, 20.92], [4.69, 3.35, 2.56], [4.73, 5.93, 3.02], [6.98, 5.08, 4.06], [4.7, 1.65, 4.5], [6.97, 0.79, 5.52], [6.97, 3.36, 5.99], [4.69, 2.52, 7.02], [4.69, 5.08, 7.5], [6.95, 4.23, 8.49], [4.68, 0.8, 8.93], [4.66, 5.86, 10.04], [6.99, 2.53, 10.35], [4.46, 1.58, 11.29], [6.0, 3.33, 12.33], [4.05, 4.39, 12.9], [4.37, 1.67, 13.66], [6.65, 2.59, 14.58], [6.62, -0.04, 14.94], [4.36, 0.88, 16.05], [6.62, 4.31, 16.5], [4.35, 5.18, 17.51], [4.34, 2.61, 17.97], [6.6, 3.46, 19.01], [6.6, 0.89, 19.48], [4.34, 1.74, 20.48], [6.59, 5.2, 20.92], [9.22, 3.35, 2.56], [9.26, 5.94, 3.02], [11.5, 5.08, 4.06], [9.24, 1.65, 4.5], [11.49, 0.79, 5.52], [11.5, 3.36, 5.98], [9.22, 2.51, 7.01], [9.22, 5.09, 7.48], [11.48, 4.24, 8.48], [9.22, 0.77, 8.94], [9.22, 5.88, 10.0], [11.52, 2.52, 10.35], [9.04, 1.58, 11.31], [10.63, 3.32, 12.34], [8.7, 4.45, 12.94], [8.9, 1.72, 13.68], [11.24, 2.62, 14.57], [11.15, 0.02, 15.02], [8.89, 0.88, 16.07], [11.17, 4.31, 16.49], [8.88, 5.18, 17.51], [8.88, 2.61, 17.98], [11.14, 3.46, 19.01], [11.13, 0.89, 19.48], [8.86, 1.74, 20.48], [11.12, 5.2, 20.92], [0.08, 4.15, 12.49]], "top_of_the_easiest_route_A": [[0.06, 5.03, 0.49], [-0.24, 0.86, 22.92], [4.58, 5.03, 0.49], [4.29, 0.86, 22.92], [9.11, 5.03, 0.49], [8.82, 0.86, 22.92], [0.8, 2.63, 0.24], [2.66, 1.52, 0.98], [2.45, 4.25, 1.65], [2.05, 0.12, 22.04], [-0.24, 3.44, 22.35], [2.27, 4.42, 23.31], [5.33, 2.63, 0.24], [7.18, 1.52, 0.98], [6.98, 4.25, 1.65], [6.58, 0.12, 22.04], [4.29, 3.44, 22.35], [6.79, 4.42, 23.31], [9.86, 2.63, 0.24], [11.71, 1.52, 0.98], [11.51, 4.25, 1.65], [11.11, 0.12, 22.04], [8.82, 3.44, 22.35], [11.32, 4.42, 23.31], [0.27, 0.77, 2.06], [2.5, 2.49, 3.51], [0.25, 4.19, 4.99], [-2.0, 5.89, 6.47], [2.54, 1.6, 7.92], [0.28, 3.3, 9.45], [2.58, 5.08, 10.91], [2.41, 0.79, 12.29], [1.98, 5.24, 14.06], [-0.34, 3.61, 15.65], [2.01, 1.76, 17.05], [4.28, 0.07, 18.5], [-0.23, 4.35, 20.01], [2.06, 2.64, 21.44], [4.8, 0.77, 2.06], [7.02, 2.49, 3.51], [4.78, 4.19, 4.99], [2.52, 5.9, 6.47], [7.06, 1.61, 7.96], [4.8, 3.32, 9.4], [7.12, 5.04, 10.89], [6.79, 0.92, 12.48], [6.48, 5.16, 14.01], [4.34, 3.5, 15.56], [6.55, 1.8, 17.01], [8.82, 0.06, 18.5], [4.3, 4.35, 19.99], [6.58, 2.64, 21.44], [9.32, 0.77, 2.06], [11.55, 2.49, 3.51], [9.31, 4.19, 4.99], [7.05, 5.9, 6.47], [11.6, 1.61, 7.96], [9.32, 3.3, 9.41], [11.65, 5.06, 10.93], [11.3, 0.88, 12.48], [11.04, 5.19, 14.02], [8.83, 3.48, 15.52], [11.06, 1.78, 17.03], [13.34, 0.07, 18.49], [8.83, 4.35, 19.99], [11.11, 2.64, 21.44], [0.19, 3.34, 2.56], [0.24, 5.92, 3.01], [2.51, 5.06, 4.05], [0.24, 1.63, 4.49], [2.52, 0.76, 5.49], [2.52, 3.33, 5.97], [0.27, 2.48, 7.01], [0.26, 5.04, 7.48], [2.54, 4.2, 8.47], [0.28, 0.76, 8.96], [0.28, 5.83, 10.03], [2.64, 2.41, 10.26], [-0.01, 1.44, 11.48], [1.45, 3.24, 12.04], [-0.33, 4.43, 13.1], [2.06, 0.03, 14.99], [-0.29, 0.94, 16.08], [2.02, 4.27, 16.42], [-0.23, 5.22, 17.53], [-0.23, 2.65, 18.01], [2.03, 3.48, 19.0], [2.03, 0.93, 19.46], [-0.22, 1.75, 20.49], [2.04, 5.2, 20.92], [4.72, 3.34, 2.56], [4.77, 5.92, 3.01], [7.04, 5.07, 4.05], [4.77, 1.63, 4.49], [7.04, 0.76, 5.51], [7.05, 3.33, 5.97], [4.8, 2.48, 7.0], [4.8, 5.06, 7.48], [7.07, 4.2, 8.47], [4.82, 0.74, 8.92], [4.8, 5.82, 10.03], [7.1, 2.49, 10.34], [4.62, 1.52, 11.33], [5.98, 3.32, 12.24], [4.07, 4.39, 13.07], [4.1, 1.82, 13.72], [6.59, 2.63, 14.55], [6.53, 0.09, 15.04], [4.25, 0.94, 16.05], [6.54, 4.35, 16.48], [4.27, 5.2, 17.51], [4.28, 2.64, 17.98], [6.56, 3.48, 19.01], [6.56, 0.91, 19.48], [4.3, 1.76, 20.48], [6.57, 5.21, 20.92], [9.25, 3.34, 2.56], [9.3, 5.92, 3.0], [11.56, 5.06, 4.05], [9.29, 1.63, 4.49], [11.57, 0.76, 5.51], [11.58, 3.33, 5.98], [9.32, 2.48, 7.0], [9.32, 5.04, 7.46], [11.6, 4.18, 8.49], [9.34, 0.75, 8.92], [9.34, 5.8, 9.96], [11.65, 2.47, 10.37], [9.1, 1.52, 11.32], [10.57, 3.3, 12.27], [8.66, 4.41, 13.01], [8.88, 1.69, 13.7], [11.25, 2.58, 14.56], [11.09, 0.06, 15.0], [8.83, 0.87, 16.07], [11.06, 4.35, 16.52], [8.81, 5.21, 17.51], [8.81, 2.64, 17.98], [11.08, 3.48, 19.02], [11.09, 0.91, 19.49], [8.83, 1.75, 20.48], [11.09, 5.21, 20.92], [0.65, 1.96, 13.99]]}, "run_times": ["search for forms and paths on the learned potential PET-MAD, 3 runs (143 atoms): 57 to 5,004 s each on 16 vCPUs (AMD EPYC, AMD EPYC 9755).", "r²SCAN relaxations of forms, paths and saddles in the DFT code, 20 runs (143 atoms): 9 to 148 s each on one H100.", "force constants on the learned potential PET-MAD, from which DFT's optimiser starts, 16 runs (143 atoms): 40 to 269 s each on 8 vCPUs (AMD EPYC, AMD EPYC 9755, Intel Xeon).", "search for forms and paths on the learned potential PET-MAD, 21 runs (80 to 143 atoms): 2 to 871 s each on 8 vCPUs (AMD EPYC, AMD EPYC 9755, Intel Xeon).", "r²SCAN single point, with a search for lower electronic states, in the DFT code, 12 runs (143 to 432 atoms): 27 to 93 s each on one H100.", "PBEsol stresses of the perfect crystal, for its lattice, in the DFT code (3 atoms): 20 s on 16 vCPUs (AMD EPYC).", "PBEsol single point, with a search for lower electronic states, in the DFT code, 7 runs (143 to 432 atoms): 18 to 35 s each on one H100.", "RPBE stresses of the perfect crystal, for its lattice, in the DFT code (3 atoms): 19 s on 16 vCPUs (AMD EPYC).", "RPBE single point, with a search for lower electronic states, in the DFT code, 7 runs (143 to 432 atoms): 19 to 32 s each on one H100.", "r²SCAN single point, with a search for lower electronic states, in the DFT code (144 atoms): 28 s on one H200.", "PBEsol single point, with a search for lower electronic states, in the DFT code (144 atoms): 20 s on one H200.", "RPBE single point, with a search for lower electronic states, in the DFT code (144 atoms): 15 s on one H200.", "r²SCAN relaxations of forms, paths and saddles in the DFT code, 3 runs (80 atoms): 217 to 370 s each on 8 vCPUs (AMD EPYC 9755).", "r²SCAN single point, with a search for lower electronic states, in the DFT code, 6 runs (80 to 81 atoms): 231 to 706 s each on 8 vCPUs (AMD EPYC, AMD EPYC 9755).", "PBEsol single point, with a search for lower electronic states, in the DFT code, 4 runs (80 to 81 atoms): 78 to 177 s each on 8 vCPUs (AMD EPYC, AMD EPYC 9755).", "RPBE single point, with a search for lower electronic states, in the DFT code, 4 runs (80 to 81 atoms): 99 to 160 s each on 8 vCPUs (AMD EPYC, AMD EPYC 9755).", "r²SCAN relaxation (80 atoms): 69 s on 8 vCPUs (AMD EPYC 9755).", "rev-vdW-DF2 stresses of the perfect crystal, for its lattice, in the DFT code (3 atoms): 36 s on 16 vCPUs (Intel Xeon).", "rev-vdW-DF2 single point, with a search for lower electronic states, in the DFT code, 2 runs (80 to 81 atoms): 112 to 166 s each on 8 vCPUs (AMD EPYC, AMD EPYC 9755).", "r²SCAN relaxation (431 atoms): 25 s on one H100.", "rev-vdW-DF2 single point, with a search for lower electronic states, in the DFT code, 2 runs (431 to 432 atoms): 24 to 34 s each on one H100."]}